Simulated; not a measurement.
{"formula": "Pb2GeI6", "space_group": "R-3m", "property": "refractive index and optical absorption", "method": {"name": "r²SCAN with spin–orbit coupling, by independent particles, with the shift that would give HSE06's gap without the coupling, and without excitons, local fields or phonons", "program": "dft", "known_error": "In our tests it missed 15 measured gaps of compounds of Tl, Pb or Bi by 0.4 eV on average, mostly too low, and eight refractive indices were 4% too high."}, "notes": ["Each transition is smeared by 0.1 eV, which limits how well an onset is placed.", "Local fields would lower the index and the absorption most for light polarised perpendicular to its layers. In our tests on four layered semiconductors, that index less the one within the layers was 0.2 to 0.6 too high, so a large birefringence may be half the real one, and a small one many times too small or of the wrong sign.", "In our tests on five halides of Tl or Pb, HSE06's gap with the coupling was 0.4 to 1.0 eV narrower than the measured one.", "The remaining notes are on the crystal's structure and ground state.", "Without spin–orbit coupling, the gap in r²SCAN+rVV10 of a halide of Tl or Pb is typically about 10% too narrow.", "With spin–orbit coupling a gap in r²SCAN+rVV10 is usually too narrow, so it needn't be nearer the real one than the gap without."], "values": {"refractive_index_at_long_wavelengths": 2.64, "electronic_permittivity": 6.99, "refractive_index_at_589_nm": 3.02, "refractive_index_at_589_nm_by_polarisation": {"across c": 3.09, "along c": 2.88}, "birefringence_at_long_wavelengths": 0.086, "birefringence_at_589_nm": 0.208, "abbe_number": null, "onset_of_direct_absorption_at_1_per_μm_eV": 2.25, "onset_above_band_gap_eV": 0.07, "onset_of_direct_absorption_at_10_per_μm_eV": 2.8, "direct_absorption_at_589_nm_per_μm": 0, "efficiency_of_an_ideal_solar_cell_0.5_μm_thick_by_direct_absorption_percent": 16.9}, "structure": {"cell": {"a": 4.427, "c": 63.453}, "sites": [["Pb", "6c", 0, 0, 0.4429], ["Ge", "3a", 0, 0, 0], ["I", "6c", 0, 0, 0.0788], ["I", "6c", 0, 0, 0.1929], ["I", "6c", 0, 0, 0.3072]], "relaxed_in": "r²SCAN+rVV10", "starting_structure": "a calculated one, made by putting other elements into a structure from the Materials Project or the Crystallography Open Database and relaxing it with the learned potential PET-OMat"}, "ground_state": {"method": "r²SCAN+rVV10", "program": "dft", "energy_above_hull_meV_per_atom": 12, "magnetic_order": "none"}, "notes_on_the_results": {"notes": ["Every transition is moved up by 0.37 eV, which without the coupling would make the least direct gap 2.43 eV, as in HSE06. The coupling narrows r²SCAN's least direct gap by 0.24 eV, to 1.81 eV, which the shift makes 2.18 eV. It narrows r²SCAN's band gap by 0.24 eV, and the same change turns the 2.43 eV in HSE06 into 2.18 eV.", "Some polarisation reaches 1 per μm at 2.23 eV, and at 2.48 eV all of them do, a spread of 0.25 eV. By axis, it is first reached at 2.23 eV across c and 2.48 eV along c.", "Up to 9 eV, the mean ε₂, smoothed by 0.1 eV, has a peak of 12 at 4.3 eV.", "The mean index rises by 0.4003 from 656 to 486 nm, for an Abbe number of 5.0, which doesn't count, since the crystal absorbs at or near those wavelengths.", "Sunlight (AM1.5G) offers 11.0 mA/cm² above the band gap of 2.18 eV, of which a film 500 nm thick on a mirror, with no reflection at its front, absorbs 9.8. With only the radiative loss of a perfect absorber with that gap, a film's efficiency would be 16.9%.", "Without the coupling, by the same functional and shift, absorption would reach 1 per μm at 2.97 eV, which is 0.54 eV above its band gap of 2.43 eV; the spread between polarisations would be 0.25 eV; the index at 589 nm would be 2.79; a film's efficiency would be 6.3%."]}, "run_times": {"this_property": ["r²SCAN single point, 2 runs (9 atoms): 6 s (25 k-points) and 14 s (169 k-points) on 4 vCPUs (Intel Xeon).", "r²SCAN single point with band energies, 3 runs (9 atoms, 25 k-points): from 13 s (bands at 18 k-points) to 19 s (bands at 36 k-points) on 4 vCPUs (Intel Xeon), summing to 49 s.", "HSE06 single point with band energies (9 atoms, 25 k-points, bands at 2 k-points): 18 s on 16 vCPUs (AMD EPYC).", "r²SCAN+SOC single point with band energies (9 atoms, 25 k-points, with a search for the band edges over many further k-points): 18 s on 16 vCPUs (Intel Xeon).", "r²SCAN+SOC single point with independent-particle optics (9 atoms, 49 k-points, 3,136-point k-mesh for the optics, 266 bands): 4.9 min on 16 vCPUs (AMD EPYC).", "r²SCAN single point with independent-particle optics (9 atoms, 49 k-points, 3,136-point k-mesh for the optics, 133 bands): 84 s on 16 vCPUs (Intel Xeon).", "r²SCAN single point with independent-particle optics (9 atoms, 49 k-points, 133 bands, k·p interpolation between the k-points): 45 s on 4 vCPUs (Intel Xeon).", "Together these used 2.0 vCPU-hours."]}}